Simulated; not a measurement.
{"formula": "C12H17NO2S4", "space_group": "P-1", "property": "orbital make-up of the electronic states", "method": {"name": "r²SCAN+rVV10, with Löwdin's projections of the states", "program": "our DFT code", "known_error": "In our tests on 61 crystals, our DFT code and VASP agreed within 0.05 eV on a centre and 1 point on a share nine times in ten, but another choice of orbitals often changes a share by 10 to 60% of itself, and typically moves a centre by 0.1 eV, or by 0.3 for an early metal's d and 0.7 for a metal's p."}, "notes": ["Our DFT code projects the states on free atoms' orbitals, made orthogonal by Löwdin's method, and our own script averages over energy, so counts and shares are approximate.", "A shell's centre is the mean energy of the middle 80% of its filled states, over all its element's atoms, and its marks are the means around their 10% and 90% points. Its count includes its share of the bonds, so a formally empty shell has one too.", "Energies are from the valence-band top, and states are counted down to −12 eV. A shell may have gaps between its marks, so its centre is a mean and needn't be a level. Weight in a distant band can pull a mark far out, and the centre too.", "The shares of the highest filled and the lowest empty state are means over any states that are degenerate with them. Those within 0.3 eV can differ, since a flatter band nearby can outweigh that state.", "The rest of the states lies in shells that aren't named, such as most elements' outer s, or in no orbital, as between the atoms.", "The remaining notes are on the crystal's structure and ground state.", "In a crystal of molecules, the gap in r²SCAN+rVV10 was typically 35 to 45% narrower than by G₀W₀ in our tests."], "caution": "Some of these results are doubtful; see the notes after them.", "structure": {"cell": {"a": 7.292, "b": 8.92, "c": 11.083, "alpha": 99.43, "beta": 90.13, "gamma": 98.43}, "sites": [["C", "2i", -0.0123, 0.2256, 0.4138], ["C", "2i", 0.1604, 0.6403, 0.9026], ["C", "2i", 0.1601, 0.2499, 0.4926], ["C", "2i", 0.1747, 0.211, 0.8645], ["C", "2i", 0.2403, 0.3987, 0.5444], ["C", "2i", 0.2461, 0.1268, 0.5146], ["C", "2i", 0.2872, 0.2387, 0.9832], ["C", "2i", 0.3348, 0.166, 0.2132], ["C", "2i", 0.368, 0.6854, 0.8969], ["C", "2i", 0.4009, 0.424, 0.6163], ["C", "2i", 0.4058, 0.1504, 0.5883], ["C", "2i", 0.4828, 0.2993, 0.6389], ["H", "2i", 0.035, 0.8888, 0.6418], ["H", "2i", -0.005, 0.3113, 0.3534], ["H", "2i", 0.0291, 0.2166, 0.8836], ["H", "2i", 0.1343, 0.7628, 0.53], ["H", "2i", 0.0895, 0.7413, 0.9176], ["H", "2i", 0.1079, 0.5691, 0.8164], ["H", "2i", 0.1284, 0.5738, 0.9761], ["H", "2i", 0.1847, 0.098, 0.8119], ["H", "2i", 0.1785, 0.4959, 0.5252], ["H", "2i", 0.1889, 0.0109, 0.472], ["H", "2i", 0.2226, 0.2982, 0.8087], ["H", "2i", 0.2822, 0.3527, 0.0369], ["H", "2i", 0.2916, 0.0842, 0.2744], ["H", "2i", 0.2966, 0.278, 0.2505], ["H", "2i", 0.4382, 0.585, 0.8699], ["H", "2i", 0.4633, 0.5404, 0.653], ["H", "2i", 0.4707, 0.0541, 0.6062], ["O", "2i", 0.2097, 0.5279, 0.2801], ["O", "2i", 0.2413, 0.8078, 0.2734], ["N", "2i", 0.4073, 0.6246, 0.1241], ["S", "2i", 0.209, 0.0895, 0.0713], ["S", "2i", 0.3238, 0.6676, 0.2586], ["S", "2i", 0.4164, 0.8218, 0.794], ["S", "2i", 0.4664, 0.7691, 0.052]], "relaxed_in": "r²SCAN+rVV10", "starting_structure": "a measured one from the Crystallography Open Database"}, "values": {"filled_shells": {"C 2p": {"electrons_per_atom": 3.0, "centre_eV": -5.01, "lower_mark_eV": -8.9, "upper_mark_eV": -1.8}, "H 1s": {"electrons_per_atom": 0.7, "centre_eV": -5.54, "lower_mark_eV": -10.0, "upper_mark_eV": -3.1}, "O 2p": {"electrons_per_atom": 4.8, "centre_eV": -3.5, "lower_mark_eV": -7.0, "upper_mark_eV": -1.8}, "N 2p": {"electrons_per_atom": 3.9, "centre_eV": -3.22, "lower_mark_eV": -8.2, "upper_mark_eV": -0.6}, "S 3p": {"electrons_per_atom": 3.1, "centre_eV": -3.74, "lower_mark_eV": -8.5, "upper_mark_eV": -0.2}}, "shares_within_0.3_eV_of_the_valence_band_top_percent": {"S 3p": 70, "N 2p": 13, "C 2p": 9, "H 1s": 3, "O 2p": 2, "the rest": 3}, "shares_within_0.3_eV_of_the_conduction_band_bottom_percent": {"C 2p": 75, "S 3p": 7, "H 1s": 4, "O 2p": 2, "N 2p": 2, "the rest": 11}, "shares_of_the_highest_filled_state_percent": {"S 3p": 69, "N 2p": 15, "C 2p": 9, "H 1s": 2, "O 2p": 2, "the rest": 3}, "shares_of_the_lowest_empty_state_percent": {"C 2p": 72, "S 3p": 8, "H 1s": 5, "O 2p": 2, "N 2p": 1, "the rest": 12}}, "ground_state": {"method": "r²SCAN+rVV10", "program": "our DFT code", "energy_above_hull_meV_per_atom": 190, "magnetic_order": "none"}, "notes_on_the_results": {"notes": ["What a shell has below the lowest energy that is counted, as in the 2s bands of N, O and F, is left out, so its count can be short. That limit may run through a band here, so the marks and centres of H 1s may depend on it."]}, "run_times": {"this_property": ["Our DFT code, r²SCAN+rVV10 single point with density of states (72 atoms, 36 k-points, 280-point k-mesh for the density of states): 2.2 min on 16 vCPUs (AMD EPYC)."]}}